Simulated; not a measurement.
{"formula": "Mg14CrAl", "space_group": "P-6m2", "property": "relaxed structure and formation energy", "method": {"name": "r²SCAN", "program": "dft", "known_error": "On magnetic metals in our tests, it missed measured formation enthalpies by 0.08 eV per atom and volumes by 2% on average. Its competing phases and elements may have used any of our builds. Put on one zero, their energies agreed within 0.13 meV per atom in nine of ten, but about one magnetic run in fifty ended in another state."}, "notes": ["A learned potential took the relaxation's first steps, and DFT finished it. No distortion of lower symmetry was looked for, except any that an order of spins or orbitals brings, so the crystal may be unstable against one.", "The hull is built from a list of measured and predicted phases of these elements, in the same method. Most of those were relaxed by a learned potential and then loosely by DFT, which in a few left the potential's cell as it was.", "In our tests the cohesive energies of 22 transition metals missed by 0.4 eV per atom on average, and a compound carries its elements' errors in proportion.", "The states at the Fermi level are averaged over about 0.1 eV.", "A label such as Mg1 counts that element's sites, in the structure's order.", "The formation energy is relative to hcp Mg, antiferromagnetic bcc Cr and fcc Al.", "The relaxed crystal is itself among the listed phases, one from the Materials Project.", "r²SCAN puts the magnetic metals Cr, Fe and Co too low in energy beside many of their compounds, so one that has been made can seem unstable, most of all where that element is among its competing phases. In our tests, the formation energies of CoSb, Co₂P, Zr₂Co, HfCo₂, FeGe, FeSi and Cr₃Si lay about 0.1 to 0.2 eV per atom above measured ones, but those of Pt's alloys with Cr or Fe (CrPt₃, FePt, FePt₃ and Fe₃Pt) lay about as far below.", "r²SCAN can give a metal moments that are too large, or that the real one lacks, and can choose the wrong order."], "caution": "Some of these results are doubtful; see the notes after them.", "structure": {"cell": {"a": 6.272, "c": 10.107}, "sites": [["Mg", "2g", 0, 0, 0.2498], ["Mg", "3j", 0.833, 0.167, 0], ["Mg", "3k", 0.834, 0.166, 0.5], ["Mg", "6n", 0.4967, 0.5033, 0.25], ["Cr", "1c", "1/3", "2/3", 0], ["Al", "1d", "1/3", "2/3", 0.5]], "relaxed_in": "r²SCAN", "before_relaxation": {"source": "a calculated one from the Alexandria database", "space_group": "P-6m2", "cell": {"a": 6.29, "c": 10.168}, "sites": [["Mg", "2g", 0, 0, 0.2497], ["Mg", "3j", 0.8329, 0.1671, 0], ["Mg", "3k", 0.8339, 0.1661, 0.5], ["Mg", "6n", 0.4963, 0.5037, 0.2483], ["Cr", "1c", "1/3", "2/3", 0], ["Al", "1d", "1/3", "2/3", 0.5]]}}, "values": {"formation_energy_eV_per_atom": 0.04, "energy_above_hull_meV_per_atom": 69, "cohesive_energy_eV_per_atom": 1.9, "band_gap_eV": 0.0, "states_at_fermi_level_per_eV_per_atom": 0.38, "unenhanced_sommerfeld_coefficient_mJ_per_K2_per_mol_of_atoms": 0.9, "density_g_per_cm3": 2.02, "volume_Å3_per_atom": 21.52, "magnetic_order": "antiferromagnetic", "kind_of_order_is_decided_in_this_method": true, "net_moment_μB_per_formula_unit": 0.0, "dimensions_of_bonding": 3, "is_polar": false, "nearest_neighbours_Å": {"Mg–Mg": 3.07, "Mg–Al": 3.09, "Mg–Cr": 3.09}, "neighbours": {"Mg1": "12 Mg (6 at 3.11 and 6 at 3.14 Å) [anticuboctahedron]", "Mg2": "10 Mg at 3.11 to 3.14 Å and 2 Cr at 3.14 Å [anticuboctahedron]", "Mg3": "10 Mg (2 at 3.11, 6 at 3.12 and 2 at 3.15 Å) and 2 Al at 3.14 Å [anticuboctahedron]", "Mg4": "10 Mg at 3.07 to 3.20 Å, 1 Al at 3.09 Å and 1 Cr at 3.09 Å [anticuboctahedron]", "Cr": "12 Mg (6 at 3.09 and 6 at 3.14 Å) [anticuboctahedron]", "Al": "12 Mg (6 at 3.09 and 6 at 3.14 Å) [anticuboctahedron]"}, "lowest_mixture_of_other_formulas": [{"formula": "Mg", "share_of_atoms": 0.875}, {"formula": "CrAl", "space_group": "Pm-3m", "share_of_atoms": 0.125, "formation_energy_eV_per_atom": -0.232, "structure_is_by_analogy": true}], "energy_above_that_mixture_meV_per_atom": 69}, "notes_on_the_results": {"notes": ["Another structure of this formula, one from the Materials Project in space group Amm2, is level with the crystal, and has nearly the same volume.", "A non-collinear magnetic order, of which none was calculated, is likely to be lower.", "In its magnetic order, a distortion strains the crystal by up to 0.2%, which is averaged out in the structure that is given."]}, "run_times": {"relaxation_and_ground_state": ["The learned potential PET-OMat, first guess at the structure, which DFT may not use (16 atoms): 6 s on 4 vCPUs (AMD EPYC).", "r²SCAN single point, 2 runs (16 atoms, spin-polarised): 24 s (48 k-points) and 70 s (144 k-points, light settings) on 4 vCPUs (Intel Xeon).", "r²SCAN single point, 4 runs (32 atoms, 72 k-points, spin-polarised, light settings): 13 to 84 s each on 16 vCPUs, summing to 3.1 min.", "r²SCAN relaxation, 4 runs (spin-polarised): from 42 s (16 atoms, 144 k-points, 6 steps) to 3.1 min (32 atoms, 320 k-points, 4 steps) on 16 vCPUs (Intel Xeon), summing to 6.4 min.", "r²SCAN single point with band energies (32 atoms, 320 k-points, bands at 87 k-points, spin-polarised): 5.3 min on 16 vCPUs (Intel Xeon).", "Together these used 4.1 vCPU-hours."]}}